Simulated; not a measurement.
{"formula": "Fe2CoGaN", "space_group": "P4/mmm", "property": "orbital make-up of the electronic states", "method": {"name": "r²SCAN, with Löwdin's projections of the states", "program": "our DFT code", "known_error": "In our tests on 61 crystals, our DFT code and VASP agreed within 0.05 eV on a centre and 1 point on a share nine times in ten, but another choice of orbitals often changes a share by 10 to 60% of itself, and typically moves a centre by 0.1 eV, or by 0.3 for an early metal's d and 0.7 for a metal's p."}, "notes": ["Our DFT code projects the states on free atoms' orbitals, made orthogonal by Löwdin's method, and our own script averages over energy, so counts and shares are approximate.", "A shell's centre is the mean energy of the middle 80% of its filled states, over all its element's atoms, and its marks are the means around their 10% and 90% points. Its count includes its share of the bonds, so a formally empty shell has one too.", "What a shell has below the lowest energy that is counted, as in the 2s bands of N, O and F, is left out, so its count can be short.", "Energies are from the Fermi level, and states are counted down to −12 eV, or −17 for Ga 4s. A shell may have gaps between its marks, so its centre is a mean and needn't be a level. Weight in a distant band can pull a mark far out, and the centre too.", "Densities of states are of both spins, and are converged to about 5%, except beside narrow peaks and in dips. Those at the Fermi level are averaged over about 0.1 eV, so beside a steep edge they take in its tail.", "The rest of the states lies in shells that aren't named, such as most elements' outer s, or in no orbital, as between the atoms. Most metals' empty p shells aren't projected on, so their neighbours' counts and shares take in part of that weight.", "The remaining notes are on the crystal's structure and ground state.", "r²SCAN can give a metal moments that are too large, or that the real one lacks, and can choose the wrong order."], "structure": {"cell": {"a": 3.765, "c": 3.793}, "sites": [["Fe", "2e", 0, 0.5, 0.5], ["Co", "1a", 0, 0, 0], ["Ga", "1c", 0.5, 0.5, 0], ["N", "1b", 0, 0, 0.5]], "relaxed_in": "r²SCAN", "starting_structure": "a calculated one from the Alexandria database"}, "values": {"filled_shells": {"Fe 3d": {"electrons_per_atom": 6.7, "centre_eV": -2.83, "lower_mark_eV": -5.9, "upper_mark_eV": -0.8}, "Co 3d": {"electrons_per_atom": 7.8, "centre_eV": -2.51, "lower_mark_eV": -5.4, "upper_mark_eV": -0.9}, "Ga 4s": {"electrons_per_atom": 1.3, "centre_eV": -8.06, "lower_mark_eV": -9.7, "upper_mark_eV": -4.5}, "Ga 4p": {"electrons_per_atom": 2.5, "centre_eV": -4.11, "lower_mark_eV": -7.4, "upper_mark_eV": -1.8}, "N 2p": {"electrons_per_atom": 4.3, "centre_eV": -7.17, "lower_mark_eV": -9.1, "upper_mark_eV": -3.6}}, "states_at_the_fermi_level_per_eV_per_atom": 0.56, "mean_states_per_eV_per_atom_in_ranges_from_the_fermi_level": {"−1.5 to 0 eV": 0.79, "−0.3 to 0 eV": 0.39, "0 to 0.3 eV": 0.73, "0 to 1.5 eV": 0.67}, "shares_at_the_fermi_level_percent": {"Fe 3d": 51, "Co 3d": 36, "N 2p": 4, "Ga 4p": 3, "Ga 4s": 3, "the rest": 3}, "states_at_the_fermi_level_per_eV_per_atom_of_its_element": {"Fe 3d": 0.71, "Co 3d": 0.99, "Ga 4s": 0.081, "Ga 4p": 0.09, "N 2p": 0.1}}, "ground_state": {"method": "r²SCAN", "program": "our DFT code", "energy_above_hull_meV_per_atom": 282, "magnetic_order": "ferromagnetic"}, "notes_on_the_results": {"notes": ["Within 1.5 eV of the Fermi level the density of states, per eV and atom and averaged over about 0.1 eV, is highest (1.19) at −1.40 eV. Within 1.5 eV of the Fermi level it is lowest (0.36) at −0.25 eV."]}, "run_times": {"this_property": ["Our DFT code, r²SCAN single point with density of states (5 atoms, 900 k-points, 17×17×17 k-mesh for the density of states, spin-polarised): 47 s on 16 vCPUs (AMD EPYC)."]}}